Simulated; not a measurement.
{"formula": "Na2CuCoF6", "space_group": "P2_1/c", "property": "refractive index and optical absorption", "method": {"name": "r²SCAN+U by independent particles, moved to HSE06's gap, without excitons, local fields, phonons or spin–orbit coupling", "program": "dft", "known_error": "We have no test on magnets, and in our tests on 54 other crystals with direct gaps over 1.2 eV, it missed the refractive index measured below the gap by 3% on average."}, "notes": ["The onsets share the error of HSE06's gap. In our tests on 44 magnetic insulators of 3d metals, HSE06 missed the measured gap, mostly an edge of absorption, by 0.7 eV on average, and was usually too wide.", "The remaining notes are on the crystal's structure and ground state.", "r²SCAN+U can choose the wrong magnetic order, or give one to a crystal that really has none."], "caution": "Some of these results are doubtful; see the notes after them.", "values": {"refractive_index_at_long_wavelengths": 1.49, "electronic_permittivity": 2.21, "refractive_index_at_589_nm": 1.51, "refractive_index_at_589_nm_by_polarisation": {"along b": 1.49, "at 19° from a": 1.5, "at 16° from c": 1.53}, "birefringence_at_long_wavelengths": 0.034, "birefringence_at_589_nm": 0.037, "abbe_number": 32, "onset_of_direct_absorption_at_1_per_μm_eV": 3.61, "onset_above_band_gap_eV": 0.38, "onset_of_direct_absorption_at_10_per_μm_eV": 4.06, "direct_absorption_at_589_nm_per_μm": 0, "efficiency_of_an_ideal_solar_cell_0.5_μm_thick_by_direct_absorption_percent": 0.8}, "structure": {"cell": {"a": 5.4, "b": 5.691, "c": 9.195, "beta": 124.92}, "sites": [["Na", "4e", 0.2748, 0.0668, 0.7564], ["Cu", "2a", 0, 0, 0], ["Co", "2d", 0.5, 0, 0.5], ["F", "4e", 0.1314, 0.0395, 0.2394], ["F", "4e", 0.2671, 0.6858, 0.0641], ["F", "4e", 0.3499, 0.1952, 0.0469]], "relaxed_in": "r²SCAN+U (U = 2.3 eV on Co)", "starting_structure": "a calculated one from the Alexandria database"}, "ground_state": {"method": "r²SCAN+U", "program": "dft", "energy_above_hull_meV_per_atom": 12, "magnetic_order": "ferrimagnetic"}, "notes_on_the_results": {"notes": ["Every transition is moved up by 2.81 eV, which makes the least direct gap 3.53 eV, as in HSE06. The band gap in HSE06 is 3.23 eV, and without a phonon or the flip of a spin nothing is absorbed between the two.", "The transition across r²SCAN+U's least direct gap, at Γ, is forbidden or nearly so: its Kane energy 2|p|²/m is under 0.01 eV. No transition at that point up to 3.0 eV higher has a mean Kane energy of 1 eV.", "The polarisations' onsets lie close together: their spread, from where one reaches 1 per μm to where all do, is 0.04 eV.", "Up to 11 eV, the mean ε₂, smoothed by 0.1 eV, has peaks of 0.61 at 4.1 eV, 0.97 at 5.6 eV, 0.58 at 8.3 eV and 0.83 at 9.3 eV.", "The shift exceeds the gap that it corrects, so the strength of the absorption near the edge is uncertain. Where that absorption is strong, the index is uncertain too, even at long wavelengths. In a magnet one shift for all transitions is crude, and those within an ion's own shell, which colour many such crystals, are missing.", "The remaining notes are on the crystal's structure and ground state.", "The crystal has moments on Cu, which has no U, and in our tests on such compounds the gap in r²SCAN+U was typically a third of HSE06's."]}, "run_times": {"this_property": ["HSE06 single point with band energies (20 atoms, 36 k-points, bands at 6 k-points, spin-polarised): 2.3 min on 16 vCPUs (Intel Xeon).", "r²SCAN+U single point with independent-particle optics (20 atoms, 168 k-points, 84-point k-mesh for the optics, 162 bands, k·p interpolation between the k-points, spin-polarised): 2.0 min on 16 vCPUs (Intel Xeon).", "r²SCAN+U single point with independent-particle optics (20 atoms, 168 k-points, 1 k-point for the optics, 36 empty bands, spin-polarised): 2.2 min on 16 vCPUs (Intel Xeon).", "Together these used 1.8 vCPU-hours."]}}